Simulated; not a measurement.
{"formula": "Zr3MnGa3", "space_group": "C2/m", "property": "magnetic ground state among collinear orders", "method": {"name": "r²SCAN", "program": "dft", "known_error": "On metals of V to Ni other than oxides and halides in our tests, it told rightly whether a magnet has a net moment or is an antiferromagnet in 82 of 96, made strong magnets' net moments 14% too large on average, and gave moments to 13 of 22 that have no magnetic order. Its competing phases and elements may have used any of our builds. Put on one zero, their energies agreed within 0.13 meV per atom in nine of ten, but about one magnetic run in fifty ended in another state."}, "notes": ["The moments are spins alone, and a site's is that within a sphere whose radius is about 0.4 of its atom's shortest bond.", "A label such as Zr1 counts that element's sites, in the structure's order.", "Plain r²SCAN's moments in the antiferromagnetic metals that we tested were about right where the measured ones are large, but 1 to 2 μB too high where those are about 2 μB or less. Plain r²SCAN also gives moments, small or large, to many metals that have no magnetic order."], "caution": "Some of these results are doubtful; see the notes after them.", "values": {"magnetic_order": "antiferromagnetic", "kind_of_order_is_decided_in_this_method": true, "net_moment_μB_per_formula_unit": 0.0, "site_moments_μB": {"Zr1": [0.12, -0.12], "Zr2": [0.03, -0.03], "Zr3": [0.18, -0.18], "Mn": [3.45, -3.45]}, "list_of_orders": [{"order": "spins opposed in all of the Mn–Mn pairs at 3.31 Å, all at 5.24 Å and none at 10.03 Å", "energy_meV_per_magnetic_atom": -47}, {"order": "the ground state's order (spins opposed in all of the Mn–Mn pairs at 3.31 Å, all at 5.24 Å and all at 10.03 Å)", "energy_meV_per_magnetic_atom": -46}, {"order": "spins opposed in none of the Mn–Mn pairs at 3.31 Å, none at 5.24 Å and all at 10.03 Å", "energy_meV_per_magnetic_atom": -9.6}, {"order": "parallel spins", "energy_meV_per_magnetic_atom": 0}]}, "structure": {"cell": {"a": 10.358, "b": 4.007, "c": 13.292, "beta": 109.65}, "sites": [["Zr", "4i", 0.0145, 0, 0.3733], ["Zr", "4i", 0.1072, 0, 0.923], ["Zr", "4i", 0.2409, 0, 0.2279], ["Mn", "4i", 0.2639, 0, 0.5986], ["Ga", "4i", 0.3751, 0, 0.4534], ["Ga", "4i", 0.3833, 0, 0.9254], ["Ga", "4i", 0.474, 0, 0.7708]], "relaxed_in": "r²SCAN", "starting_structure": "a calculated one from the Alexandria database"}, "ground_state": {"method": "r²SCAN", "program": "dft", "energy_above_hull_meV_per_atom": 25}, "notes_on_the_results": {"notes": ["By their coarse meshes of k-points, the list's energies can be several meV off.", "Spins are opposed in all of the Mn–Mn pairs at 3.23 Å and in none at 4.01 Å. The spins form alternating (001) layers, 2.5 to 10.0 Å apart.", "This is the lowest state found from 12 collinear starts. The list's distances and energies, per Mn, are from rougher runs with fewer k-points, on the structure relaxed from parallel spins. With the two compared states relaxed and with the full k-points, this state lies 58 meV per Mn below parallel spins. The order that is lowest in the list has no final run to set against this one, so the pattern of the opposed spins is in doubt. The list leaves out further states, from +12.9 up."]}}